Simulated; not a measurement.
{"formula": "RbPaOSe2", "space_group": "P2_1/m", "property": "spin–orbit splittings at the band edges", "method": {"name": "r²SCAN with spin–orbit coupling", "program": "dft", "known_error": "In our tests on 11 semiconductors with no atom heavier than tellurium, r²SCAN's split-off energies were typically 5% under the measured ones (in Carrier and Wei, arXiv:cond-mat/0403409), while its gaps are usually too narrow, and its spin splittings have had only one test against measurement (Sakano et al., arXiv:1205.3005)."}, "notes": ["The bands, and so the gap, were made self-consistent with spin–orbit coupling, with no atom moved.", "The crystal has an inversion, which with time reversal keeps every level twofold, so no band's spins are split.", "Coordinates of k are in the reciprocal axes of the conventional cell.", "The remaining notes are on the crystal's structure and ground state.", "Few compounds of Pa have been made, so a missing competing phase is likelier than usual.", "The gap in r²SCAN+rVV10 is typically 20 to 30% too narrow, by our tests.", "With spin–orbit coupling a gap in r²SCAN+rVV10 is usually too narrow, so it needn't be nearer the real one than the gap without."], "values": {"r²SCAN_gap_without_the_coupling_eV": 2.26, "r²SCAN_gap_with_the_coupling_eV": 2.07, "valence_top_at": "near k = (0.17, 0, 0.17)", "conduction_bottom_at": "near k = (0.17, 0.42, 0.17)", "valence_spin_splitting_meV": 0, "valence_spin_splitting_coefficient_α_eV_Å": 0, "conduction_spin_splitting_meV": 0, "conduction_spin_splitting_coefficient_α_eV_Å": 0}, "structure": {"cell": {"a": 7.732, "b": 4.278, "c": 9.234, "beta": 106.03}, "sites": [["Rb", "2e", 0.1886, 0.25, 0.3103], ["Pa", "2e", 0.305, 0.25, 0.8202], ["O", "2e", 0.0554, 0.25, 0.7638], ["Se", "2e", 0.663, 0.25, 0.3692], ["Se", "2e", 0.6897, 0.25, 0.9616]], "relaxed_in": "r²SCAN+rVV10", "starting_structure": "a calculated one from the Alexandria database"}, "ground_state": {"method": "r²SCAN+rVV10", "program": "dft", "energy_above_hull_meV_per_atom": 62, "magnetic_order": "none"}, "notes_on_the_results": {"notes": ["Without the coupling, neither edge is a threefold level that lies clear of the other bands, so no split-off energy is given."]}, "run_times": {"this_property": ["r²SCAN single point, 2 runs (10 atoms): 11 s (36 k-points) and 24 s (140 k-points) on 4 vCPUs (Intel Xeon).", "r²SCAN single point with band energies (10 atoms, 36 k-points, bands at 90 k-points): 5 s on 16 vCPUs (AMD EPYC).", "r²SCAN single point with band energies, 2 runs (10 atoms, 36 k-points): 15 s (bands at 30 k-points) and 22 s (bands at 45 k-points) on 4 vCPUs (Intel Xeon).", "r²SCAN+SOC single point with band energies (10 atoms, 36 k-points, with a search for the band edges over many further k-points): 11 s on 16 vCPUs (Intel Xeon).", "Together these used 9.1 vCPU-minutes."]}}